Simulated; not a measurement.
{"series": "Capture at the (-1/-2) level of Co on a group-IV site, in several hosts", "what_changes": "the host", "about": "These values are gathered from the members' own records, and the series may have further members that aren't given here. A pair of members is compared in the methods that have both. The methods disagree on it if two put it in opposite orders, each by more than any stated margin, and it's otherwise too close to tell if one is within that margin. Signs are counted likewise. A percentage is null where the mean size is within the margin. Agreement between methods doesn't show that they're right.", "quantities": [{"quantity": "the level above the valence band, in eV", "methods_and_checks": ["DFT, in supercells of 120 to 224 sites, with the screened hybrid HSE06, r²SCAN with 1/ε∞ of exact exchange (DD-r²SCAN), the middle-range hybrid HISS and plain r²SCAN. Each has its own band edges and its own curves, along the line between the two charges' minima. A small v is a vacancy. HSE06's levels passed their lab check, missing 55 measured ones, mostly in Si, Ge and GaN, by 0.13 eV on average (10% of the gap), while HISS's and r²SCAN's failed it. HSE06's differences within a host missed by 0.14 eV, nearly their own mean size, its only three in oxides were about 0.4 eV too shallow, and no gate oxide or silicon nitride was checked."], "members": [{"member": "Co_Ge in germanium", "note": "Its own record has further notes.", "HSE06": 0.3, "DD-r²SCAN": 0.34, "r²SCAN": 0.31}, {"member": "Co_Si in SiGe, ordered as zinc blende (the real alloy is random)", "note": "Its own record has further notes.", "HSE06": 0.59, "DD-r²SCAN": 0.64, "HISS": 0.7, "r²SCAN": 0.58}, {"member": "Co_Si in silicon", "note": "It's outside the gap in r²SCAN.", "HSE06": 0.92, "DD-r²SCAN": 0.97, "HISS": 1.05, "r²SCAN": 0.86}, {"member": "Co_Si in 3C-SiC", "note": "Its own record has further notes.", "HSE06": 1.94, "DD-r²SCAN": 2.12, "HISS": 2.05, "r²SCAN": 1.71}, {"member": "Co_Si in 4H-SiC", "note": "It lies on the hexagonal site of Si. Its own record has further notes.", "HSE06": 1.86, "DD-r²SCAN": 2.03, "HISS": 1.95, "r²SCAN": 1.65}, {"member": "Co_C in diamond", "HSE06": 4.51, "DD-r²SCAN": 4.6, "HISS": 4.81, "r²SCAN": 4.15}]}, {"quantity": "the mean of the two charges' relaxation energies, in eV", "methods_and_checks": ["DFT, in supercells of 120 to 224 sites, with the screened hybrid HSE06, r²SCAN with 1/ε∞ of exact exchange (DD-r²SCAN), the middle-range hybrid HISS and plain r²SCAN. Each has its own band edges and its own curves, along the line between the two charges' minima. A small v is a vacancy. These missed their lab check: 20 in HSE06, mostly in GaN, were too large by 0.17 eV on average (53% of their mean), as an offset and not a factor, though changes within a host were good to 28%."], "members": [{"member": "Co_Ge in germanium", "note": "Its own record has further notes."}, {"member": "Co_Si in SiGe, ordered as zinc blende (the real alloy is random)", "note": "Its own record has further notes.", "HSE06": 0.08, "DD-r²SCAN": 0.08, "HISS": 0.12, "r²SCAN": 0.07}, {"member": "Co_Si in silicon", "HSE06": 0.12, "DD-r²SCAN": 0.12, "HISS": 0.11, "r²SCAN": 0.1}, {"member": "Co_Si in 3C-SiC", "note": "Its own record has further notes.", "HSE06": 0.25, "DD-r²SCAN": 0.25, "HISS": 0.29, "r²SCAN": 0.2}, {"member": "Co_Si in 4H-SiC", "note": "It lies on the hexagonal site of Si. Its own record has further notes.", "HSE06": 0.26, "DD-r²SCAN": 0.26, "HISS": 0.3, "r²SCAN": 0.22}, {"member": "Co_C in diamond", "HSE06": 0.23, "DD-r²SCAN": 0.22, "HISS": 0.25, "r²SCAN": 0.18}]}, {"quantity": "the classical barrier to capturing an electron, in eV, where the level is in the gap and the curves give one under 2.5", "methods_and_checks": ["DFT, in supercells of 120 to 224 sites, with the screened hybrid HSE06, r²SCAN with 1/ε∞ of exact exchange (DD-r²SCAN), the middle-range hybrid HISS and plain r²SCAN. Each has its own band edges and its own curves, along the line between the two charges' minima. A small v is a vacancy. These missed their lab check: half of 16 in HSE06 were 0.12 to 2.3 eV where the measured activation energy is under 0.09, so a high one doesn't show that the real capture is slow."], "members": [{"member": "Co_Ge in germanium", "note": "Its own record has further notes.", "r²SCAN": 0.08}, {"member": "Co_Si in SiGe, ordered as zinc blende (the real alloy is random)", "note": "Its own record has further notes."}, {"member": "Co_Si in silicon", "DD-r²SCAN": 0.01}, {"member": "Co_Si in 3C-SiC", "note": "Its own record has further notes.", "HSE06": 0.0, "r²SCAN": 0.05}, {"member": "Co_Si in 4H-SiC", "note": "It lies on the hexagonal site of Si. Its own record has further notes."}, {"member": "Co_C in diamond", "r²SCAN": 0.0}]}, {"quantity": "the classical barrier to capturing a hole, in eV, where the level is in the gap and the curves give one under 2.5", "methods_and_checks": ["DFT, in supercells of 120 to 224 sites, with the screened hybrid HSE06, r²SCAN with 1/ε∞ of exact exchange (DD-r²SCAN), the middle-range hybrid HISS and plain r²SCAN. Each has its own band edges and its own curves, along the line between the two charges' minima. A small v is a vacancy. These missed their lab check: half of 16 in HSE06 were 0.12 to 2.3 eV where the measured activation energy is under 0.09, so a high one doesn't show that the real capture is slow."], "members": [{"member": "Co_Ge in germanium", "note": "Its own record has further notes. HSE06's, DD-r²SCAN's, HISS's and r²SCAN's rest on an extended curve."}, {"member": "Co_Si in SiGe, ordered as zinc blende (the real alloy is random)", "note": "Its own record has further notes. HSE06's is not found, as the level stops moving. DD-r²SCAN's and HISS's rest on an extended curve."}, {"member": "Co_Si in silicon", "note": "HSE06's, DD-r²SCAN's and HISS's rest on an extended curve."}, {"member": "Co_Si in 3C-SiC", "note": "Its own record has further notes. HSE06's is over 2.5."}, {"member": "Co_Si in 4H-SiC", "note": "It lies on the hexagonal site of Si. Its own record has further notes. HSE06's and HISS's rest on an extended curve."}, {"member": "Co_C in diamond", "note": "HSE06's is over 2.5."}]}]}